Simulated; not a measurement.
{"formula": "Cd2Sb2O7", "space_group": "Imma", "property": "Bader charges", "method": {"name": "r²SCAN, with Bader's analysis of the density", "program": "our DFT code", "known_error": "In our tests on over 100 crystals, our DFT code's and VASP's mean charges of an element differed by 0.01 e in the median, and by about 0.3 e at most, in perchlorates, where our DFT code's match a calculation with all the electrons."}, "notes": ["Sites are numbered by element in the order of the structure's list, and are given only where an element's atoms differ by 0.05 e or more.", "A Bader charge is not an oxidation state: in a salt it's usually smaller, and in an alloy it also counts how the atoms share the space.", "Our own script averages the atoms' charges, and gives any maximum of the density on a bond between two like atoms of a non-metal or metalloid to those atoms.", "The values leave out spin–orbit coupling.", "The remaining notes are on the crystal's structure and ground state.", "A real form can lie above another if it is made at high pressure or temperature. DFT can also misrank two forms, as r²SCAN puts rutile above anatase, and hcp Co above bcc.", "The gap of an oxide of Zn, Cd, In or tetravalent Sn in r²SCAN is often half the real one."], "values": {"mean_charges_e": {"Cd": 1.38, "Sb": 3.13, "O": -1.29}, "charges_of_unlike_sites_e": {"Sb1": 3.09, "Sb2": 3.17, "O1": -1.32, "O2": -1.24, "O3": -1.3}, "mean_basin_volumes_Å3": {"Cd": 14.8, "Sb": 8.8, "O": 12.8}}, "structure": {"cell": {"a": 7.244, "b": 10.228, "c": 7.388}, "sites": [["Cd", "4a", 0, 0, 0], ["Cd", "4c", 0.25, 0.25, 0.25], ["Sb", "4b", 0, 0, 0.5], ["Sb", "4d", 0.25, 0.25, 0.75], ["O", "4e", 0, 0.25, 0.8468], ["O", "8h", 0, 0.0968, 0.2633], ["O", "16j", 0.2065, 0.1177, 0.5634]], "relaxed_in": "r²SCAN", "starting_structure": "a calculated one from the Materials Project"}, "ground_state": {"method": "r²SCAN", "program": "our DFT code", "energy_above_hull_meV_per_atom": 12, "magnetic_order": "none"}, "notes_on_the_results": {"notes": ["The remaining notes are on the crystal's structure and ground state.", "The crystal lies 12 meV per atom above another structure of this formula, one from the Materials Project in space group Fd-3m."]}, "run_times": {"this_property": ["Our DFT code, r²SCAN single point with Bader charges (22 atoms, 5×5×5 k-mesh): 32 s on 4 vCPUs (AMD EPYC)."]}}